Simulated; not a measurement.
{"formula": "Ba3Ge4", "space_group": "Cmmm", "property": "relaxed structure and formation energy", "method": {"name": "r²SCAN", "program": "dft", "known_error": "On alloys and other crystals with few anions or none in our tests, it missed measured formation enthalpies by 0.05 eV per atom and volumes by 1.5% on average. Its competing phases and elements may have used one too. Put on one zero, their energies agreed within 0.13 meV per atom in nine of ten, but about one magnetic run in fifty ended in another state."}, "notes": ["A learned potential took the relaxation's first steps, and DFT finished it. No distortion of lower symmetry was looked for, except any that an order of spins or orbitals brings, so the crystal may be unstable against one.", "The hull is built from a list of measured and predicted phases of these elements, in the same method. Most of those were relaxed by a learned potential and then loosely by DFT, which in a few left the potential's cell as it was.", "A label such as Ba1 counts that element's sites, in the structure's order.", "The formation energy is relative to bcc Ba and diamond Ge."], "caution": "Some of these results are doubtful; see the notes after them.", "structure": {"cell": {"a": 11.826, "b": 12.288, "c": 12.175}, "sites": [["Ba", "4g", 0.1624, 0, 0], ["Ba", "4j", 0, 0.3419, 0.5], ["Ba", "4k", 0, 0, 0.3248], ["Ba", "4l", 0, 0.5, 0.1604], ["Ba", "8m", 0.25, 0.25, 0.2561], ["Ge", "8n", 0, 0.2071, 0.1385], ["Ge", "8o", 0.3023, 0, 0.3492], ["Ge", "8p", 0.1386, 0.2971, 0], ["Ge", "8q", 0.1952, 0.1036, 0.5]], "relaxed_in": "r²SCAN", "before_relaxation": {"source": "a measured one from the Crystallography Open Database", "space_group": "Cmmm", "cell": {"a": 11.799, "b": 12.21, "c": 12.097}, "sites": [["Ba", "4g", 0.1625, 0, 0], ["Ba", "4j", 0, 0.3397, 0.5], ["Ba", "4k", 0, 0, 0.3247], ["Ba", "4l", 0, 0.5, 0.1602], ["Ba", "8m", 0.25, 0.25, 0.2558], ["Ge", "8n", 0, 0.2064, 0.1394], ["Ge", "8o", 0.3023, 0, 0.349], ["Ge", "8p", 0.1387, 0.2978, 0], ["Ge", "8q", 0.1945, 0.1057, 0.5]]}}, "values": {"formation_energy_eV_per_atom": -0.684, "energy_above_hull_meV_per_atom": 0, "cohesive_energy_eV_per_atom": 3.77, "band_gap_eV": 0.09, "gap_is_direct": false, "least_direct_gap_eV": 0.11, "density_g_per_cm3": 5.27, "volume_Å3_per_atom": 31.59, "magnetic_order": "none", "dimensions_of_bonding": 3, "is_polar": false, "nearest_neighbours_Å": {"Ge–Ge": 2.55, "Ba–Ge": 3.28}, "neighbours": {"Ba1": "8 Ge (2 at 3.43, 4 at 3.61 and 2 at 3.66 Å) and 1 Ba at 3.84 Å", "Ba2": "8 Ge (4 at 3.55, 2 at 3.67 and 2 at 3.73 Å) and 5 Ba (1 at 3.89 and 4 at 4.34 Å)", "Ba3": "8 Ge (4 at 3.39, 2 at 3.41 and 2 at 3.59 Å)", "Ba4": "8 Ge (2 at 3.28, 4 at 3.57 and 2 at 3.61 Å) and 1 Ba at 3.91 Å", "Ba5": "8 Ge (4 at 3.33, 2 at 3.43 and 2 at 3.53 Å) and 8 Ba (4 at 4.34, 2 at 4.42 and 2 at 4.50 Å)", "Ge1 and Ge2": "2 Ge at 2.57 to 2.60 Å (59 to 78° apart) and 6 Ba at 3.28 to 3.61 Å [more Ge from 3.37 Å]", "Ge3": "3 Ge (2 at 2.60 and 1 at 2.88 Å) and 6 Ba (3 at 3.43, 2 at 3.57 and 1 at 3.66 Å) [1 more Ge at 3.28 Å]", "Ge4": "3 Ge (1 at 2.55 and 2 at 2.57 Å) and 6 Ba at 3.39 to 3.73 Å"}, "lowest_mixture_of_other_formulas": [{"formula": "BaGe", "space_group": "Cmcm", "share_of_atoms": 0.571, "formation_energy_eV_per_atom": -0.719, "structure_is_from": "the Materials Project"}, {"formula": "BaGe2", "space_group": "Pnma", "share_of_atoms": 0.429, "formation_energy_eV_per_atom": -0.631, "structure_is_from": "the Materials Project"}], "energy_above_that_mixture_meV_per_atom": -3}, "measured": ["Measured at an unlisted temperature: a = 11.799 Å, b = 12.210 Å and c = 12.097 Å (Zürcher and Nesper, Angewandte Chemie International Edition, 1998; COD 1537183). The relaxed volume is 1.5% larger. In the measured cell, the relaxed fractional coordinates put every atom within 0.03 Å of its measured place.", "Measured: volume 31.12 Å³/atom (diffraction)."], "notes_on_the_results": {"notes": ["With a gap as narrow as this crystal's, r²SCAN can put the wrong valley lowest, as it does in Ge.", "Another structure of this formula, one from the Materials Project in space group P4_2/mnm, lies 2 meV per atom below the crystal, which counts as a tie, and its volume is about 2% larger.", "The relaxed crystal is itself among the listed phases, one from the Materials Project, and the Materials Project or the COD lists a sample in its space group.", "No moments survive from a start with parallel spins.", "The band gap is indirect, from the zone-boundary point k = (0, 0, 0.5) to a point near k = (0.4, 0, 0). The least direct gap lies at the zone-boundary point k = (0, 0, 0.5). Here k is in the reciprocal axes of the conventional cell.", "In r²SCAN, a gap as narrow as this crystal's is often half the real one, or less."]}, "run_times": {"relaxation_and_ground_state": ["The learned potential PET-MAD, first guess at the structure, which DFT may not use (28 atoms): 21 s on 4 vCPUs (AMD EPYC).", "r²SCAN single point, 3 runs (28 atoms): from 15 s (16 k-points, spin-polarised, light settings) to 20 s (16 k-points, spin-polarised) on 16 vCPUs (AMD EPYC), summing to 51 s.", "r²SCAN single point (28 atoms, 16 k-points, light settings): 21 s on 4 vCPUs (AMD EPYC).", "r²SCAN relaxation (28 atoms, 63 k-points, 6 steps): 36 s on 16 vCPUs (AMD EPYC).", "r²SCAN single point with band energies, 3 runs (28 atoms, 32 k-points): from 15 s (bands at 8 k-points) to 48 s (bands at 60 k-points) on 16 vCPUs (AMD EPYC), summing to 85 s.", "Together these used 49 vCPU-minutes."]}}